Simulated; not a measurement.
{"formula": "Ca3Ga2Ge4O14", "space_group": "C2", "property": "orbital make-up of the electronic states", "method": {"name": "r²SCAN, with Löwdin's projections of the states", "program": "our DFT code", "known_error": "In our tests on 61 crystals, our DFT code and VASP agreed within 0.05 eV on a centre and 1 point on a share nine times in ten, but another choice of orbitals often changes a share by 10 to 60% of itself, and typically moves a centre by 0.1 eV, or by 0.3 for an early metal's d and 0.7 for a metal's p."}, "notes": ["Our DFT code projects the states on free atoms' orbitals, made orthogonal by Löwdin's method, and our own script averages over energy, so counts and shares are approximate.", "A shell's centre is the mean energy of the middle 80% of its filled states, over all its element's atoms, and its marks are the means around their 10% and 90% points. Its count includes its share of the bonds, so a formally empty shell has one too.", "What a shell has below the lowest energy that is counted, as in the 2s bands of N, O and F, is left out, so its count can be short.", "Energies are from the valence-band top, and states are counted down to −12 eV, or −17 for Ga 4s and Ge 4s. A shell may have gaps between its marks, so its centre is a mean and needn't be a level. Weight in a distant band can pull a mark far out, and the centre too.", "The shares of the highest filled and the lowest empty state are means over any states that are degenerate with them. Those within 0.3 eV can differ, since a flatter band nearby can outweigh that state.", "The empty d shell of Ca is projected on for the shares, and not for the counts.", "The d shell of Ca is wide enough to take in part of the neighbours' states, so its weight in the filled states can be too high.", "The remaining notes are on the crystal's structure and ground state.", "The gap in r²SCAN is typically 20 to 30% too narrow, by our tests."], "caution": "Some of these results are doubtful; see the notes after them.", "values": {"filled_shells": {"Ga 4s": {"electrons_per_atom": 0.5, "centre_eV": -5.38, "lower_mark_eV": -7.5, "upper_mark_eV": -3.3}, "Ga 4p": {"electrons_per_atom": 0.8, "centre_eV": -3.27, "lower_mark_eV": -5.1, "upper_mark_eV": -1.5}, "Ge 4s": {"electrons_per_atom": 0.6, "centre_eV": -6.98, "lower_mark_eV": -8.7, "upper_mark_eV": -4.7}, "Ge 4p": {"electrons_per_atom": 1.0, "centre_eV": -3.93, "lower_mark_eV": -5.6, "upper_mark_eV": -2.1}, "O 2p": {"electrons_per_atom": 5.1, "centre_eV": -2.16, "lower_mark_eV": -5.3, "upper_mark_eV": -0.5}}, "shares_within_0.3_eV_of_the_valence_band_top_percent": {"O 2p": 96, "Ca 3d": 1, "the rest": 2}, "shares_within_0.3_eV_of_the_conduction_band_bottom_percent": {"Ge 4s": 19, "O 2p": 14, "Ga 4s": 7, "Ca 3d": 2, "Ge 4p": 1, "the rest": 58}, "shares_of_the_highest_filled_state_percent": {"O 2p": 97, "Ca 3d": 1, "the rest": 1}, "shares_of_the_lowest_empty_state_percent": {"Ge 4s": 18, "O 2p": 11, "Ga 4s": 7, "Ca 3d": 1, "the rest": 62}}, "structure": {"cell": {"a": 13.868, "b": 8.166, "c": 4.97, "beta": 91.39}, "sites": [["Ca", "2a", 0, 0, 0], ["Ca", "4c", 0.2137, 0.3821, 0.9998], ["Ga", "4c", 0.1141, 0.7143, 0.4829], ["Ge", "2a", 0, 0.5912, 0], ["Ge", "2b", 0, 0.345, 0.5], ["Ge", "4c", 0.1688, 0.0919, 0.4663], ["O", "4c", 0.0351, 0.7608, 0.7634], ["O", "4c", 0.0681, 0.4384, 0.7556], ["O", "4c", 0.0713, 0.2045, 0.3127], ["O", "4c", 0.1095, 0.5579, 0.2168], ["O", "4c", 0.1539, 0.9033, 0.2997], ["O", "4c", 0.1651, 0.089, 0.8101], ["O", "4c", 0.2308, 0.6812, 0.6817]], "relaxed_in": "r²SCAN", "starting_structure": "a calculated one from the Materials Project"}, "ground_state": {"method": "r²SCAN", "program": "our DFT code", "energy_above_hull_meV_per_atom": 31, "magnetic_order": "none"}, "notes_on_the_results": {"notes": ["The rest of the states lies in shells that aren't named, such as most elements' outer s, or in no orbital, as between the atoms. At the conduction-band bottom it is so large that the named shells are a poor description. Most metals' empty p shells aren't projected on, so their neighbours' counts and shares take in part of that weight."]}, "run_times": {"this_property": ["Our DFT code, r²SCAN single point with density of states, 2 runs (23 atoms, 80 k-points, 704-point k-mesh for the density of states): 93 s to 1.7 min each on 16 vCPUs (AMD EPYC).", "Of these, the runs added for the analysis of the shells (methods run: r²SCAN) used 27 vCPU-minutes.", "Of these, the runs added for the analysis of the band edges (methods run: r²SCAN) used 25 vCPU-minutes.", "A calculation may also rest on runs that weren't added for it."]}}